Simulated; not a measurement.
{"material": "LaMg2Pd", "space_group": "Cmcm (63)", "method": "Plane-wave PAW DFT in our DFT code, on a perfect, fully ordered crystal, which may really be disordered, or stable only at another pressure or temperature. The main method, r²SCAN, relaxed it at 0 K within its space group, and searched its primitive cell for a lower electronic or magnetic state. Its Fermi surface is in r²SCAN, PBEsol, LAK (the meta-GGA of Lebeda, Aschebrock and Kümmel), HSE06 and r²SCAN with spin–orbit coupling, all from that structure and any moments, with no further search. Spin–orbit coupling is left out unless it's named. The interpolated bands were cut into sheets at a row of energies, for a thermal mean at 295 K, and Chambers's formula was summed over the electrons' semiclassical orbits on them, without magnetic breakdown. Except in any section on phonons, the scattering isn't calculated. Every state is assumed to have either the same mean free path λ or the same relaxation time, whose size then cancels from the weak-field Hall coefficient. In r²SCAN, PBEsol, LAK, HSE06 and r²SCAN with spin–orbit coupling the sheets are the program's coarser ones, since the run with the usual ones failed. The Hall tensors for assumed scattering in r²SCAN, PBEsol, LAK, HSE06 and r²SCAN with spin–orbit coupling, at 295 K, and any bands' parts of them, come instead from further runs, in which our own code summed the weak-field limit of Chambers's formula over the sheets' triangles, with no orbits. Those sheets were cut at the usual accuracy.", "definitions": "The Hall tensor R is that of E = (R B) × J, and is negative for electrons. Its mean is a third of its trace. The Hall density is 1/|eR|, from that mean, and counts the carriers only for a single round pocket. ρλ is the resistivity times an equal path, and its mean is that of the mean conductivity. The Hall mobility is the size of the mean R over the mean resistivity, so in an anisotropic metal it mixes directions. It's left out where the anisotropy is extreme, or puts it above the mobility for every choice of axes. The ballistic conductance is per area of the named plane. x lies along a, y in the plane of a and b, and z at right angles to both.", "tests": "Our tests, as shares of a Hall tensor's largest component (or of 0.5e-10 m³/C, if that is more), for assumed scattering: in the main method, finer meshes and sheets moved about 4,000 metals' tensors at 0 K by a median 0.3%, about one in 100 by over 10%, and the worst by 56%. Our own sum over the triangles stands in for the orbits where the usual sheets failed, where ρλ differs over tenfold between directions, or where the tensors at 0 and 295 K lie very far apart. In PBEsol, VASP with BoltzTraP2 repeated 131 cells of up to 8 atoms within a median 2.5% for equal paths and 5% for equal times, though a tenth were over about 20% off, and the worst 73%. The finer settings moved the mean transverse magnetoresistance at 100 T nm by a median 0.3% of itself and up to 20%, where it's over 0.001%. HSE06's k-mesh is twice as coarse as the others', and neither it nor the phonons' meshes were tested.", "lab_check": "Our Hall coefficients missed their lab check, which was fixed beforehand for equal paths. In 15 nonmagnetic compounds at room temperature, two of them silicides and none an aluminide, the main method's differed from the measured ones by a median 59%, with one sign wrong, and 5 of 14 elements' signs were wrong too. For equal times the compounds' differed by 57%, with no sign wrong. With the phonons' own scattering they differed by 39%, with no sign wrong, in the 14 that gave a value. Most of the measurements are of films or were read off figures, and three doubtful ones were left out. Other studies of three of our worst misses, which we looked for only afterwards, differ from those used by up to tenfold and lie nearer to ours, so these figures may overstate our errors up to twofold.", "series": ["Crystals in Cmcm with 2 La, 2 Pd and 4 X in the primitive cell: Hall coefficients"], "doubts": ["Some of these results are doubtful; see the notes after them."], "with_the_phonons'_scattering": "Its phonons weren't calculated, so its stability is unchecked too.", "Hall_coefficient_at_295_K_for_assumed_scattering_1e-10_m3_C": {"r²SCAN": {"equal_mean_free_paths": {"field along a": 8.89, "field along b": -1.54, "field along c": -3.48, "mean": 1.29}, "equal_relaxation_times": {"field along a": 4.34, "field along b": -3.85, "field along c": -8.67, "mean": -2.73}}, "PBEsol": {"equal_mean_free_paths": {"field along a": 8.73, "field along b": -1.91, "field along c": -5.1, "mean": 0.574}, "equal_relaxation_times": {"field along a": 5.56, "field along b": -3.52, "field along c": -9.1, "mean": -2.35}}, "LAK": {"equal_mean_free_paths": {"field along a": 5.8, "field along b": -1.48, "field along c": -3.1, "mean": 0.406}, "equal_relaxation_times": {"field along a": -0.136, "field along b": -3.87, "field along c": -7.71, "mean": -3.91}}, "HSE06": {"equal_mean_free_paths": {"field along a": 9.57, "field along b": -1.47, "field along c": -3.53, "mean": 1.53}, "equal_relaxation_times": {"field along a": 3.96, "field along b": -4.62, "field along c": -9.76, "mean": -3.47}}, "r²SCAN with spin–orbit coupling": {"equal_mean_free_paths": {"field along a": 8.17, "field along b": -2.11, "field along c": -3.66, "mean": 0.801}, "equal_relaxation_times": {"field along a": 2.17, "field along b": -5.74, "field along c": -9.24, "mean": -4.27}}}, "its_mean_for_equal_paths": {"sign": "All 5 methods with a value have it positive, though they share that assumption.", "range_across_methods_1e-10_m3_C": 1.12, "as_percent_of_their_mean_size": 120.0, "equal_times_give_the_opposite_sign_in": ["r²SCAN", "PBEsol", "LAK", "HSE06", "r²SCAN with spin–orbit coupling"]}, "by_band_in_r²SCAN_for_equal_paths": {"about": "The bands near the Fermi level, upwards in energy, but for those with next to no part. Two that a screw axis sticks together on a face of the zone count as one.", "bands": [{"percent_of_the_conductivity": 9.5, "part_of_the_mean_Hall_coefficient_1e-10_m3_C": 2.26}, {"percent_of_the_conductivity": 87.5, "part_of_the_mean_Hall_coefficient_1e-10_m3_C": 0.775}, {"percent_of_the_conductivity": 3.0, "part_of_the_mean_Hall_coefficient_1e-10_m3_C": -1.75}]}, "magnetoresistance": {"about": "The rise of the resistivity in a field, in % and to no finer than 0.001, for equal paths. It depends only on the field times the path. A mean is over fields and currents along x, y and z. These values have no lab check.", "transverse_mean": {"r²SCAN": {"100 T nm": 4.1, "1000 T nm": 94.0}, "PBEsol": {"100 T nm": 4.0, "1000 T nm": 91.0}, "LAK": {"100 T nm": 4.2, "1000 T nm": 96.0}, "HSE06": {"100 T nm": 4.2, "1000 T nm": 95.0}, "r²SCAN with spin–orbit coupling": {"100 T nm": 3.8, "1000 T nm": 100.0}}, "longitudinal_mean": {"r²SCAN": {"100 T nm": 2.3, "1000 T nm": 31.0}, "PBEsol": {"100 T nm": 2.2, "1000 T nm": 33.0}, "LAK": {"100 T nm": 2.4, "1000 T nm": 30.0}, "HSE06": {"100 T nm": 2.3, "1000 T nm": 32.0}, "r²SCAN with spin–orbit coupling": {"100 T nm": 1.8, "1000 T nm": 27.0}}, "in_r²SCAN_at_100_T_nm": {"field along x": {"current along x": 0.88, "current along y": 5.0, "current along z": 3.6}, "field along y": {"current along x": 3.0, "current along y": 4.1, "current along z": 7.3}, "field along z": {"current along x": 1.5, "current along y": 4.4, "current along z": 1.7}}}, "Fermi_surface": {"r²SCAN": {"rho_lambda_1e-16_ohm_m2": {"along a": 14.2, "along b": 41.8, "along c": 21.8, "mean": 21.4}, "mean_speed_1e5_m_s": 4.51, "ballistic_conductance_1e15_S_m2": {"(001)": 0.338, "(100)": 0.449, "(010)": 0.216, "(110)": 0.425, "(101)": 0.432, "(011)": 0.307, "(111)": 0.413}}, "PBEsol": {"rho_lambda_1e-16_ohm_m2": {"along a": 13.8, "along b": 37.1, "along c": 20.7, "mean": 20.3}, "mean_speed_1e5_m_s": 4.22, "ballistic_conductance_1e15_S_m2": {"(001)": 0.355, "(100)": 0.467, "(010)": 0.238, "(110)": 0.442, "(101)": 0.449, "(011)": 0.325, "(111)": 0.43}}, "LAK": {"rho_lambda_1e-16_ohm_m2": {"along a": 14.4, "along b": 47.5, "along c": 23.7, "mean": 22.6}, "mean_speed_1e5_m_s": 4.64, "ballistic_conductance_1e15_S_m2": {"(001)": 0.313, "(100)": 0.44, "(010)": 0.196, "(110)": 0.414, "(101)": 0.419, "(011)": 0.284, "(111)": 0.399}}, "HSE06": {"rho_lambda_1e-16_ohm_m2": {"along a": 14.6, "along b": 42.5, "along c": 22.3, "mean": 21.9}, "mean_speed_1e5_m_s": 5.09, "ballistic_conductance_1e15_S_m2": {"(001)": 0.332, "(100)": 0.439, "(010)": 0.21, "(110)": 0.416, "(101)": 0.421, "(011)": 0.301, "(111)": 0.403}}, "r²SCAN with spin–orbit coupling": {"rho_lambda_1e-16_ohm_m2": {"along a": 14.4, "along b": 43.5, "along c": 24.0, "mean": 22.4}, "mean_speed_1e5_m_s": 4.42, "ballistic_conductance_1e15_S_m2": {"(001)": 0.31, "(100)": 0.439, "(010)": 0.207, "(110)": 0.415, "(101)": 0.419, "(011)": 0.286, "(111)": 0.4}}}, "at_0_K": {"Hall_coefficient_1e-10_m3_C": {"r²SCAN": {"equal_mean_free_paths": {"field along a": 14.1, "field along b": -0.509, "field along c": -1.79, "mean": 3.92}, "equal_relaxation_times": {"field along a": 6.61, "field along b": -3.78, "field along c": -9.14, "mean": -2.1}}}, "largest_change_of_a_component_with_finer_meshes_and_sheets_in_r²SCAN": {"equal_mean_free_paths": {"1e-10_m3_C": 0.018, "percent_of_the_largest_component": 0.1}, "equal_relaxation_times": {"1e-10_m3_C": 0.016, "percent_of_the_largest_component": 0.2}}}, "copper_calculated_likewise": {"Hall_coefficient_at_295_K_1e-10_m3_C": {"with_the_phonons'_scattering": {"r²SCAN": -0.399, "PBEsol": -0.389, "RPBE": -0.477}, "equal_mean_free_paths": {"r²SCAN": -0.357, "PBEsol": -0.358, "LAK": -0.35, "HSE06": -0.375}, "equal_relaxation_times": {"r²SCAN": -0.452, "PBEsol": -0.453, "LAK": -0.444, "HSE06": -0.472}}, "transverse_magnetoresistance_at_100_T_nm_percent": {"r²SCAN": 0.027, "PBEsol": 0.027, "LAK": 0.027, "HSE06": 0.028}}, "structure_in_r²SCAN": {"conventional_cell": {"lengths_A": [4.3517, 10.4816, 8.3439], "angles_deg": [90.0, 90.0, 90.0]}, "primitive_vectors_A": [[2.1759, -5.2408, 0.0], [2.1759, 5.2408, 0.0], [0.0, 0.0, 8.3439]], "fractional_sites": [["La", 0.9407, 0.0593, 0.25], ["La", 0.0593, 0.9407, 0.75], ["Mg", 0.6547, 0.3453, 0.0545], ["Mg", 0.3453, 0.6547, 0.5545], ["Mg", 0.6547, 0.3453, 0.4455], ["Mg", 0.3453, 0.6547, 0.9455], ["Pd", 0.2225, 0.7775, 0.25], ["Pd", 0.7775, 0.2225, 0.75]]}, "notes_on_the_results": {"doubts": ["In HSE06 the program warned of a possible lower state, with a gap or unpaired spins, though true metals can get that warning too. None was searched for.", "The mean Hall coefficient's sign depends on the scattering: r²SCAN's for equal paths is the opposite of that for equal times, and so may be wrong.", "In r²SCAN its ρλ differs 2.9-fold between directions, so a polycrystal's Hall coefficient can lie far from this mean.", "In LAK the Hall tensor's terms change sharply with energy, which our row of energies may not resolve, so at 295 K it may be 10% off or more."]}, "run_times": ["r²SCAN relaxation of the crystal, with a search for lower electronic states, in our DFT code (8 atoms): 143 s on 32 vCPUs (AMD EPYC).", "r²SCAN Fermi sheets at 295 K, with their orbits in a magnetic field, in our DFT code, in which at least one calculation stopped for want of memory: 102 s on 16 vCPUs (Intel Xeon).", "r²SCAN Fermi sheets at 295 K, with their orbits in a magnetic field, in our DFT code (8 atoms): 49 s on 16 vCPUs (AMD EPYC).", "r²SCAN Fermi sheets at 0 K, with their orbits in a magnetic field, in our DFT code, 2 runs (8 atoms): 35 to 138 s each on 16 vCPUs (AMD EPYC, Intel Xeon).", "PBEsol Fermi sheets at 295 K, with their orbits in a magnetic field, in our DFT code, in which at least one calculation stopped for want of memory: 98 s on 16 vCPUs (Intel Xeon).", "PBEsol Fermi sheets at 295 K, with their orbits in a magnetic field, in our DFT code (8 atoms): 95 s on 16 vCPUs (Intel Xeon).", "LAK Fermi sheets at 295 K, with their orbits in a magnetic field, in our DFT code, in which at least one calculation stopped for want of memory: 62 s on 16 vCPUs (AMD EPYC).", "LAK Fermi sheets at 295 K, with their orbits in a magnetic field, in our DFT code (8 atoms): 37 s on 16 vCPUs (AMD EPYC).", "HSE06 Fermi sheets at 295 K, with their orbits in a magnetic field, in our DFT code, in which at least one calculation stopped for want of memory: 103 s on 16 vCPUs (AMD EPYC).", "HSE06 Fermi sheets at 295 K, with their orbits in a magnetic field, in our DFT code (8 atoms): 56 s on 16 vCPUs (AMD EPYC).", "r²SCAN with spin–orbit coupling Fermi sheets at 295 K, with their orbits in a magnetic field, in our DFT code, in which at least one calculation stopped for want of memory: 248 s on 16 vCPUs (Intel Xeon).", "r²SCAN with spin–orbit coupling Fermi sheets at 295 K, with their orbits in a magnetic field, in our DFT code (8 atoms): 104 s on 16 vCPUs (AMD EPYC).", "r²SCAN Fermi sheets at 295 K, for the sum over their triangles, in our DFT code (8 atoms): 759 s on 16 vCPUs (Intel Xeon).", "PBEsol Fermi sheets at 295 K, for the sum over their triangles, in our DFT code (8 atoms): 480 s on 16 vCPUs (Intel Xeon).", "LAK Fermi sheets at 295 K, for the sum over their triangles, in our DFT code (8 atoms): 183 s on 16 vCPUs (AMD EPYC).", "HSE06 Fermi sheets at 295 K, for the sum over their triangles, in our DFT code (8 atoms): 966 s on 16 vCPUs (Intel Xeon).", "r²SCAN with spin–orbit coupling Fermi sheets at 295 K, for the sum over their triangles, in our DFT code (8 atoms): 1,350 s on 16 vCPUs (AMD EPYC 9755)."]}